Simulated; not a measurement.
{"formula": "MgCrRh2", "space_group": "P4/mmm", "property": "magnetic ground state among collinear orders", "method": {"name": "r²SCAN", "program": "dft", "known_error": "On metals of V to Ni other than oxides and halides in our tests, it told rightly whether a magnet has a net moment or is an antiferromagnet in 82 of 96, made strong magnets' net moments 14% too large on average, and gave moments to 13 of 22 that have no magnetic order. Its competing phases and elements may have used any of our builds. Put on one zero, their energies agreed within 0.13 meV per atom in nine of ten, but about one magnetic run in fifty ended in another state."}, "notes": ["The moments are spins alone, and a site's is that within a sphere whose radius is about 0.4 of its atom's shortest bond.", "r²SCAN puts the magnetic metals Cr, Fe and Co too low in energy beside many of their compounds, so one that has been made can seem unstable, most of all where that element is among its competing phases.", "Plain r²SCAN's moments in the antiferromagnetic metals that we tested were about right where the measured ones are large, but 1 to 2 μB too high where those are about 2 μB or less. Plain r²SCAN also gives moments, small or large, to many metals that have no magnetic order."], "caution": "Some of these results are doubtful; see the notes after them.", "values": {"magnetic_order": "antiferromagnetic", "kind_of_order_is_decided_in_this_method": true, "net_moment_μB_per_formula_unit": 0.0, "site_moments_μB": {"Cr": [3.0, -3.0]}, "list_of_orders": [{"order": "the ground state's order (spins opposed in all of the Cr–Cr pairs at 3.05 Å and all at 4.31 Å)", "energy_meV_per_magnetic_atom": -70}, {"order": "spins opposed in all of the Cr–Cr pairs at 3.05 Å and half at 4.31 Å", "energy_meV_per_magnetic_atom": -11.9}, {"order": "spins opposed in half of the Cr–Cr pairs at 3.05 Å and all at 4.31 Å", "energy_meV_per_magnetic_atom": -3.8}, {"order": "parallel spins", "energy_meV_per_magnetic_atom": 0}]}, "structure": {"cell": {"a": 4.323, "c": 3.027}, "sites": [["Mg", "1a", 0, 0, 0], ["Cr", "1c", 0.5, 0.5, 0], ["Rh", "2e", 0, 0.5, 0.5]], "relaxed_in": "r²SCAN", "starting_structure": "a calculated one from the Alexandria database"}, "ground_state": {"method": "r²SCAN", "program": "dft", "energy_above_hull_meV_per_atom": 27}, "notes_on_the_results": {"notes": ["By their coarse meshes of k-points, the list's energies can be several meV off.", "Spins are opposed in all of the Cr–Cr pairs at 3.03 Å and in all at 4.32 Å. The spins form alternating (111) layers, 2.2 Å apart.", "This is the lowest state found from nine collinear starts. The list's distances and energies, per Cr, are from rougher runs with fewer k-points, on the structure relaxed from parallel spins. With the two compared states relaxed and with the full k-points, this state lies 70 meV per Cr below parallel spins. The list leaves out further states, from +5.3 up."]}}